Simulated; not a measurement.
{"formula": "HgSnCl4", "space_group": "C2/c", "property": "refractive index and optical absorption", "method": {"name": "r²SCAN+rVV10 by independent particles, moved to HSE06's gap, without excitons, local fields, phonons or spin–orbit coupling", "program": "dft", "known_error": "In our tests on 54 crystals with direct gaps over 1.2 eV, it missed the refractive index measured below the gap by 3% on average, while Abbe numbers were about a quarter too high, and absorption near the edge was often only half the measured."}, "notes": ["Local fields would lower the index and the absorption most for light polarised perpendicular to its layers. In our tests on four layered semiconductors, that index less the one within the layers was 0.2 to 0.6 too high, so a large birefringence may be half the real one, and a small one many times too small or of the wrong sign. If p, d or f levels of Hg form a band edge, spin–orbit coupling mixes them, which can brighten a weak or forbidden transition, though not one that parity forbids, and can shrink the spread between polarisations.", "The onsets share the error of HSE06's gap. In our tests on 31 oxides and halides of Zn, Cd, Ga, In, Ge, Sn or Sb, HSE06's gap was nearly always narrower than the measured one, by 0.55 eV on average.", "Coordinates of k are in the reciprocal axes of the conventional cell.", "The remaining notes are on the crystal's structure and ground state.", "The gap of a halide in r²SCAN+rVV10 is typically 25 to 35% too narrow, by our tests."], "structure": {"cell": {"a": 9.922, "b": 14.599, "c": 6.812, "beta": 136.77}, "sites": [["Hg", "4e", 0, 0.1892, 0.25], ["Sn", "4e", 0, 0.5825, 0.25], ["Cl", "8f", 0.1879, 0.205, 0.1638], ["Cl", "8f", 0.2231, 0.4569, 0.3248]], "relaxed_in": "r²SCAN+rVV10", "starting_structure": "a calculated one from the Alexandria database"}, "values": {"refractive_index_at_long_wavelengths": 2.03, "electronic_permittivity": 4.14, "refractive_index_at_589_nm": 2.11, "refractive_index_at_589_nm_by_polarisation": {"along b": 2.01, "nearly perpendicular to the ab plane": 2.04, "at 7° from a": 2.27}, "birefringence_at_long_wavelengths": 0.223, "birefringence_at_589_nm": 0.26, "abbe_number": 17, "onset_of_direct_absorption_at_1_per_μm_eV": 3.59, "onset_above_band_gap_eV": 0.18, "onset_of_direct_absorption_at_10_per_μm_eV": 3.91, "direct_absorption_at_589_nm_per_μm": 0, "efficiency_of_an_ideal_solar_cell_0.5_μm_thick_by_direct_absorption_percent": 0.9}, "ground_state": {"method": "r²SCAN+rVV10", "program": "dft", "energy_above_hull_meV_per_atom": 29, "magnetic_order": "none"}, "notes_on_the_results": {"notes": ["Every transition is moved up by 0.69 eV, which makes the least direct gap 3.51 eV, as in HSE06. The band gap in HSE06 is 3.41 eV, and without phonons nothing is absorbed between the two.", "The transition across r²SCAN+rVV10's least direct gap, at the zone-boundary point k = (0, 1, 0), is forbidden or nearly so: its Kane energy 2|p|²/m is under 0.01 eV. The first transition at that point whose mean Kane energy is 1 eV or more lies 0.35 eV higher.", "Some polarisation reaches 1 per μm at 3.58 eV, and at 3.82 eV all of them do, a spread of 0.24 eV. The first polarisation lies at 9° from a and the last nearly perpendicular to the ab plane, 85° apart.", "Up to 11 eV, the mean ε₂, smoothed by 0.1 eV, has peaks of 1.8 at 4.1 eV, 5.3 at 5.4 eV, 6.8 at 6.4 eV and 3.3 at 9.1 eV."]}, "run_times": {"this_property": ["HSE06 single point with band energies (12 atoms, 32 k-points, bands at 6 k-points): 34 s on 16 vCPUs (Intel Xeon).", "r²SCAN+rVV10 single point with independent-particle optics (12 atoms, 48 k-points, 123 bands, k·p interpolation between the k-points): 90 s on 4 vCPUs (Intel Xeon).", "r²SCAN+rVV10 single point with independent-particle optics (12 atoms, 48 k-points, 1 k-point for the optics, 26 empty bands): 53 s on 4 vCPUs (Intel Xeon).", "Together these used 19 vCPU-minutes."]}}